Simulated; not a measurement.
{"formula": "RbYZnCl6", "space_group": "P-31c", "property": "band gap", "method": {"name": "HSE06, without phonons or spin–orbit coupling, but for the values that name the coupling", "program": "dft"}, "values": {"band_gap_eV": 5.94, "gap_type": "direct", "valence_top_at": "Γ", "conduction_bottom_at": "Γ", "least_direct_gap_eV": 5.94, "band_gap_with_spin_orbit_eV": 5.92}, "structure": {"cell": {"a": 6.628, "c": 14.233}, "sites": [["Rb", "2b", 0, 0, 0], ["Y", "2c", "1/3", "2/3", 0.25], ["Zn", "2d", "2/3", "1/3", 0.25], ["Cl", "12i", 0.0194, 0.3801, 0.6477]], "relaxed_in": "r²SCAN+rVV10", "starting_structure": "a calculated one from the Alexandria database"}, "ground_state": {"method": "r²SCAN+rVV10", "program": "dft", "energy_above_hull_meV_per_atom": 45, "band_gap_eV": 5.01, "magnetic_order": "none"}, "notes_on_the_results": {"notes": ["The gap with spin–orbit coupling is HSE06's, less the 0.02 eV that the coupling takes from the gap in r²SCAN on this structure."], "on_the_method": {"known_error": "In our tests on ten ionic halides to which it gave 4 to 6 eV, HSE06 was 1.1 to 2.6 eV narrower than the measured band gap."}}, "run_times": {"this_property": ["HSE06 single point with band energies (18 atoms, 12 k-points, bands at 3 k-points): 41 s on 16 vCPUs (Intel Xeon).", "r²SCAN single point, 2 runs (18 atoms): 10 s (32 k-points) and 22 s (75 k-points) on 4 vCPUs.", "r²SCAN single point with band energies (18 atoms, 32 k-points, bands at 38 k-points): 18 s on 16 vCPUs (Intel Xeon).", "r²SCAN single point with band energies (18 atoms, 32 k-points, bands at 3 k-points): 10 s on 4 vCPUs (Intel Xeon).", "r²SCAN+SOC single point with band energies (18 atoms, 32 k-points, with a search for the band edges over many further k-points): 15 s on 16 vCPUs (Intel Xeon).", "Together these used 23 vCPU-minutes.", "Of these, the runs added for a study of the band edges with spin–orbit coupling (methods run: r²SCAN, r²SCAN+SOC) used 12 vCPU-minutes.", "A calculation may also rest on runs that weren't added for it."]}}